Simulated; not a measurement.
{"material": "amorphous Si₀.₆La₀.₄O₁.₈ on monolayer WSe₂", "family": "amorphous insulators on monolayer channels", "design": {"channel": "WSe2", "host": "Si", "guest": "La", "share": 0.4, "nitrogen": 0}, "what": "one periodic stack of amorphous Si₀.₆La₀.₄O₁.₈ and monolayer WSe₂, with two interfaces", "formula": "La18W12H8O85Se24Si27", "method": "A stack is periodic, with one perfect trigonal prismatic sheet of 12 formula units between the two faces of a film of the insulator. The film was melted and quenched alone by the learned potential PET-MAD, with every mass set to 25 u, and four hydrogens on each face, which extra anions balance (two H₂O in an oxide). Restraints kept it within 21 Å, the anions apart, and each hydrogen on an anion near its face. That potential, with D3's dispersion, laid the sheet on the film and set the stack's height. Then r²SCAN+rVV10 relaxed its atoms for up to about eight steps at Γ, and r²SCAN at one other k-point lined up the sheet and the film's middle by the potentials at their atoms. The insulator's edges are medians over 6 cells of the glass alone, which PET-MAD quenched and r²SCAN relaxed. They are from PBE0 with 1/ε∞ of exact exchange, in one snapshot of PET-MAD's zero-point and 300 K vibrations. The sheet is cut from the 2H crystal, as r²SCAN+rVV10 relaxes that. Its edges are the free sheet's in HSE06, each moved as spin–orbit coupling moves r²SCAN's. The code is our DFT code, but for the crystal, the spin–orbit shifts and the glass's ε∞, which are VASP's.", "check_against_measurements": {"summary": "This method failed its check, against 20 barriers for holes by photoemission on MoS₂ and WS₂ of one or more layers. A change of insulator was 1.31 eV off (root mean square), where 0.5 was allowed and predicting no change gives 1.28. The values were 1.0 eV off, and the worst, one each of TiO₂ and ZnO, 2.5 eV. Three changes of channel on silica were 0.95 eV off, against 0.57. Six conduction edges by internal photoemission were from 0.4 eV too low to 1.4 eV too high. These figures are from before hydrogen was tethered to the anions in the melt. The channel's gap, which the barrier for electrons subtracts, is unchecked, as are the density, the permittivity and the bonds.", "properties": {}}, "caveats": ["The barriers rest on the dipoles of the film's faces, which the potential and the assumed amount of hydrogen set, and the standard errors leave that out. The potential feels no long-range field, and nothing keeps a film unpolarised. So a stack's barriers are for the film's middle, between faces whose own can differ by 2 eV. An insulator that is grown on a sheet may meet it quite differently, and its screening of the sheet's gap isn't included.", "A stack has a gap if r²SCAN gives it over 0.3 eV at its one k-point. The others are averaged in, and the mean is unsound if they are the majority.", "By our own rule, a cell is partly crystallised if its cations' strongest Bragg peak is over half a perfect crystal's. Glassy ones have 0.15 to 0.4 of it, and some lie between.", "The hybrid's gaps of these glasses can miss those of real films by about 2 eV either way. Silica's is 9.9 eV against a measured 8.9 (Afanas'ev and Stesmans, 2000).", "The quick quench leaves defects in some films, such as molecules of water, or silicon with under four anions."], "against_photoemission": "This very pair wasn't compared. In the check's SiO₂ on multilayer WSe₂, the insulator's conduction edge over the channel's valence edge is 0.41 eV below one group's measured value. This design may miss by another amount.", "this_stack": {"electron_barrier_ev": 2.496, "hole_barrier_ev": 3.096, "r2scan_gap_at_one_k_point_ev": 2.245}, "mean_of_all_stacks": {"electron_barrier_ev": 2.546, "hole_barrier_ev": 3.045, "percent_with_a_gap": 100.0}, "partly_crystallised": false, "strongest_bragg_peak_of_the_cations": 0.165, "closest_pair_across_without_hydrogen": {"atoms": "Se–O", "angstrom": 2.99}, "hydrogens_on_no_anion": 0, "oxygens_with_two_or_more_hydrogens": 1, "silicons_with_under_four_anions": 0, "quench_ps": 14.4, "structure_from_learned_potential": {"lattice_angstrom": [[11.424, 0.0, 0.0], [-5.712, 9.894, 0.0], [0.0, 0.0, 26.064]], "sites_fractional": [["W", 0.151, 0.6823, 0.0573], ["Se", 0.818, 0.3492, 0.9942], ["Se", 0.8198, 0.3501, 0.1219], ["W", 0.319, 0.0158, 0.0578], ["Se", 0.9846, 0.6814, 0.9936], ["Se", 0.9856, 0.6837, 0.1216], ["W", 0.1497, 0.1808, 0.0564], ["Se", 0.8178, 0.8482, 0.9937], ["Se", 0.8193, 0.8497, 0.1212], ["W", 0.3166, 0.5154, 0.0571], ["Se", 0.9838, 0.1817, 0.9928], ["Se", 0.9851, 0.1822, 0.1209], ["W", 0.4844, 0.8486, 0.0582], ["Se", 0.1512, 0.5156, 0.9926], ["Se", 0.1497, 0.5155, 0.1204], ["W", 0.4869, 0.3496, 0.0579], ["Se", 0.1527, 0.0146, 0.9929], ["Se", 0.1512, 0.0159, 0.1209], ["W", 0.653, 0.6821, 0.058], ["Se", 0.3194, 0.349, 0.9936], ["Se", 0.3156, 0.3475, 0.119], ["W", 0.8186, 0.0156, 0.0574], ["Se", 0.4849, 0.6811, 0.9948], ["Se", 0.4845, 0.681, 0.1213], ["W", 0.6522, 0.1832, 0.0586], ["Se", 0.3189, 0.8489, 0.9943], ["Se", 0.3176, 0.8487, 0.1216], ["W", 0.8192, 0.5164, 0.0581], ["Se", 0.4865, 0.1834, 0.995], ["Se", 0.4848, 0.1828, 0.1223], ["W", 0.9848, 0.8486, 0.0572], ["Se", 0.6528, 0.5155, 0.994], ["Se", 0.6526, 0.5163, 0.122], ["W", 0.9847, 0.3486, 0.057], ["Se", 0.6509, 0.0165, 0.9946], ["Se", 0.6519, 0.0151, 0.1217], ["O", 0.4215, 0.3385, 0.5729], ["La", 0.2322, 0.0345, 0.8586], ["Si", 0.9769, 0.0167, 0.3195], ["O", 0.5444, 0.1374, 0.4419], ["Si", 0.0893, 0.4525, 0.4539], ["La", 0.7696, 0.2285, 0.4233], ["La", 0.592, 0.3975, 0.7533], ["Si", 0.2233, 0.3004, 0.6898], ["La", 0.0064, 0.4271, 0.2457], ["Si", 0.4025, 0.7456, 0.7023], ["O", 0.854, 0.6802, 0.5918], ["O", 0.1985, 0.073, 0.5452], ["O", 0.6011, 0.9621, 0.2805], ["O", 0.5764, 0.4505, 0.3176], ["O", 0.4975, 0.5928, 0.8309], ["O", 0.8236, 0.4498, 0.2644], ["O", 0.4879, 0.9024, 0.7092], ["O", 0.7747, 0.5127, 0.6989], ["Si", 0.4515, 0.0218, 0.4796], ["O", 0.6579, 0.1373, 0.6191], ["O", 0.7499, 0.3342, 0.7848], ["O", 0.9921, 0.9576, 0.7063], ["O", 0.5344, 0.2363, 0.6966], ["O", 0.677, 0.9755, 0.5497], ["La", 0.3297, 0.6533, 0.5167], ["O", 0.7636, 0.1683, 0.3369], ["O", 0.6464, 0.8484, 0.7933], ["O", 0.235, 0.9224, 0.2974], ["O", 0.0542, 0.9306, 0.4582], ["O", 0.8308, 0.1372, 0.7257], ["O", 0.2546, 0.5071, 0.2313], ["O", 0.8758, 0.6689, 0.4923], ["O", 0.5781, 0.5586, 0.6256], ["O", 0.1577, 0.2308, 0.8568], ["La", 0.385, 0.4953, 0.2992], ["La", 0.1836, 0.2688, 0.5556], ["Si", 0.1943, 0.7656, 0.3075], ["O", 0.9472, 0.5595, 0.8216], ["O", 0.1709, 0.3114, 0.7457], ["O", 0.7361, 0.6078, 0.3905], ["O", 0.2907, 0.9705, 0.476], ["O", 0.6572, 0.2547, 0.8891], ["Si", 0.5547, 0.6903, 0.7782], ["O", 0.8317, 0.7487, 0.2357], ["La", 0.8073, 0.8207, 0.4276], ["Si", 0.6731, 0.9425, 0.845], ["O", 0.0377, 0.3278, 0.4128], ["O", 0.1114, 0.3664, 0.3133], ["O", 0.4088, 0.6623, 0.7541], ["O", 0.2619, 0.1883, 0.457], ["Si", 0.4979, 0.8309, 0.316], ["O", 0.2444, 0.1671, 0.6845], ["O", 0.9748, 0.4682, 0.7316], ["La", 0.8097, 0.7467, 0.6717], ["O", 0.2157, 0.9301, 0.6943], ["Si", 0.6271, 0.4529, 0.3764], ["O", 0.9525, 0.4622, 0.4604], ["O", 0.511, 0.8821, 0.3747], ["Si", 0.1919, 0.0375, 0.4855], ["O", 0.1061, 0.809, 0.8648], ["Si", 0.9148, 0.5182, 0.6848], ["O", 0.7, 0.3618, 0.3738], ["O", 0.6595, 0.387, 0.5842], ["O", 0.0147, 0.6853, 0.6799], ["La", 0.4558, 0.1742, 0.6166], ["O", 0.3716, 0.4333, 0.6813], ["O", 0.4884, 0.3725, 0.4118], ["O", 0.8305, 0.0292, 0.8537], ["La", 0.8922, 0.2074, 0.6454], ["O", 0.3373, 0.7658, 0.3023], ["O", 0.0105, 0.1247, 0.3663], ["O", 0.3902, 0.171, 0.2673], ["O", 0.5035, 0.0644, 0.5399], ["O", 0.5321, 0.7121, 0.3093], ["La", 0.2228, 0.4628, 0.8179], ["O", 0.247, 0.7047, 0.6917], ["La", 0.6161, 0.1086, 0.7385], ["O", 0.4812, 0.1707, 0.8077], ["Si", 0.8055, 0.9581, 0.5682], ["O", 0.795, 0.1967, 0.2407], ["Si", 0.335, 0.2524, 0.4025], ["O", 0.7806, 0.9012, 0.6258], ["Si", 0.4307, 0.5477, 0.6353], ["O", 0.4138, 0.0353, 0.8933], ["O", 0.7243, 0.9933, 0.4344], ["O", 0.142, 0.7654, 0.771], ["O", 0.3389, 0.5169, 0.5855], ["O", 0.8654, 0.0271, 0.2836], ["O", 0.4359, 0.3868, 0.2289], ["O", 0.088, 0.6613, 0.2659], ["O", 0.1223, 0.0716, 0.2904], ["O", 0.6333, 0.6388, 0.7429], ["O", 0.1093, 0.7243, 0.3607], ["O", 0.1698, 0.056, 0.777], ["O", 0.6048, 0.0367, 0.8323], ["O", 0.809, 0.8457, 0.5285], ["La", 0.0896, 0.7283, 0.4484], ["Si", 0.101, 0.2873, 0.3648], ["La", 0.9007, 0.4907, 0.5489], ["O", 0.2606, 0.3319, 0.3773], ["Si", 0.0998, 0.6933, 0.8284], ["Si", 0.5763, 0.4638, 0.5756], ["Si", 0.6627, 0.1099, 0.5579], ["O", 0.1985, 0.6337, 0.8414], ["O", 0.9869, 0.3443, 0.8132], ["O", 0.7751, 0.2396, 0.5272], ["La", 0.6356, 0.2687, 0.2881], ["O", 0.9386, 0.1074, 0.568], ["Si", 0.9121, 0.4211, 0.7898], ["O", 0.9149, 0.8705, 0.3451], ["Si", 0.152, 0.0227, 0.7165], ["La", 0.972, 0.1162, 0.7841], ["O", 0.9207, 0.4364, 0.6356], ["Si", 0.2651, 0.0746, 0.3031], ["Si", 0.7611, 0.0865, 0.2853], ["O", 0.4608, 0.6927, 0.6572], ["O", 0.1424, 0.6657, 0.5286], ["O", 0.4586, 0.8829, 0.4708], ["O", 0.5637, 0.7342, 0.445], ["Si", 0.5386, 0.1274, 0.8572], ["O", 0.1398, 0.412, 0.5058], ["Si", 0.1582, 0.7717, 0.71], ["O", 0.3108, 0.1333, 0.3627], ["O", 0.1255, 0.2888, 0.6436], ["O", 0.2144, 0.5947, 0.4361], ["Si", 0.5686, 0.8723, 0.4305], ["La", 0.8723, 0.6556, 0.3006], ["O", 0.6369, 0.5791, 0.5309], ["O", 0.5833, 0.825, 0.8872], ["Si", 0.798, 0.6976, 0.5376], ["H", 0.7982, 0.811, 0.237], ["H", 0.4102, 0.2907, 0.2423], ["H", 0.3829, 0.3733, 0.1982], ["H", 0.3021, 0.579, 0.2069], ["H", 0.7299, 0.3171, 0.8673], ["H", 0.577, 0.8529, 0.9216], ["H", 0.1095, 0.2225, 0.8885], ["H", 0.5261, 0.6492, 0.8618]]}, "structure_after_r2scan": {"lattice_angstrom": [[11.424, 0.0, 0.0], [-5.712, 9.894, 0.0], [0.0, 0.0, 26.064]], "sites_fractional": [["W", 0.1378, 0.6894, 0.0588], ["Se", 0.806, 0.3561, 0.9956], ["Se", 0.8065, 0.3558, 0.1234], ["W", 0.3069, 0.0222, 0.059], ["Se", 0.9714, 0.6878, 0.9945], ["Se", 0.9725, 0.6898, 0.1238], ["W", 0.1371, 0.1867, 0.0577], ["Se", 0.8049, 0.8542, 0.9947], ["Se", 0.8064, 0.8562, 0.1231], ["W", 0.3039, 0.5218, 0.059], ["Se", 0.9708, 0.188, 0.9939], ["Se", 0.9724, 0.1873, 0.1228], ["W", 0.4717, 0.8552, 0.0593], ["Se", 0.138, 0.5221, 0.9945], ["Se", 0.1367, 0.5224, 0.1223], ["W", 0.4738, 0.3562, 0.0595], ["Se", 0.1398, 0.0205, 0.9941], ["Se", 0.1387, 0.0218, 0.1226], ["W", 0.6398, 0.6883, 0.0596], ["Se", 0.3066, 0.3559, 0.9947], ["Se", 0.3019, 0.3532, 0.1207], ["W", 0.8052, 0.0215, 0.0586], ["Se", 0.4715, 0.6867, 0.9962], ["Se", 0.4719, 0.6881, 0.1233], ["W", 0.6391, 0.189, 0.0595], ["Se", 0.3054, 0.8547, 0.9949], ["Se", 0.3052, 0.8552, 0.1235], ["W", 0.8066, 0.5231, 0.0595], ["Se", 0.4736, 0.1906, 0.9958], ["Se", 0.4725, 0.1889, 0.1239], ["W", 0.9718, 0.8543, 0.0588], ["Se", 0.64, 0.5222, 0.9952], ["Se", 0.6401, 0.5224, 0.1241], ["W", 0.9719, 0.3542, 0.0586], ["Se", 0.6383, 0.0229, 0.9951], ["Se", 0.639, 0.0214, 0.1234], ["O", 0.4275, 0.3347, 0.5742], ["La", 0.2341, 0.0331, 0.8596], ["Si", 0.9808, 0.0153, 0.3168], ["O", 0.548, 0.1359, 0.4405], ["Si", 0.0942, 0.4492, 0.453], ["La", 0.7738, 0.2274, 0.4215], ["La", 0.6001, 0.3993, 0.754], ["Si", 0.2285, 0.2998, 0.6904], ["La", 0.0087, 0.4245, 0.2462], ["Si", 0.4074, 0.7462, 0.7014], ["O", 0.8592, 0.6801, 0.5911], ["O", 0.1925, 0.0684, 0.5427], ["O", 0.6044, 0.9627, 0.2795], ["O", 0.5766, 0.4468, 0.3162], ["O", 0.5018, 0.5926, 0.8306], ["O", 0.8248, 0.448, 0.2626], ["O", 0.4913, 0.9038, 0.7073], ["O", 0.779, 0.5114, 0.6988], ["Si", 0.4545, 0.0213, 0.4786], ["O", 0.6665, 0.1386, 0.6166], ["O", 0.7542, 0.3335, 0.7871], ["O", 0.9969, 0.9591, 0.7065], ["O", 0.543, 0.2316, 0.6994], ["O", 0.6816, 0.9745, 0.5473], ["La", 0.3372, 0.6505, 0.5146], ["O", 0.7723, 0.1698, 0.3344], ["O", 0.647, 0.8497, 0.7947], ["O", 0.2351, 0.9181, 0.2972], ["O", 0.0567, 0.9265, 0.4547], ["O", 0.8329, 0.1336, 0.7274], ["O", 0.2575, 0.5101, 0.2298], ["O", 0.8799, 0.6658, 0.4913], ["O", 0.5832, 0.558, 0.6254], ["O", 0.1594, 0.2266, 0.8579], ["La", 0.3881, 0.4985, 0.2986], ["La", 0.1875, 0.2654, 0.5558], ["Si", 0.1969, 0.7617, 0.3058], ["O", 0.9541, 0.5591, 0.822], ["O", 0.1782, 0.3103, 0.747], ["O", 0.7391, 0.6063, 0.3885], ["O", 0.2937, 0.9698, 0.4751], ["O", 0.6589, 0.2554, 0.8928], ["Si", 0.5586, 0.6916, 0.7783], ["O", 0.8316, 0.7467, 0.2328], ["La", 0.8104, 0.8196, 0.4254], ["Si", 0.6765, 0.94, 0.8478], ["O", 0.0419, 0.3237, 0.4121], ["O", 0.1143, 0.3646, 0.3126], ["O", 0.4137, 0.6645, 0.7538], ["O", 0.2645, 0.1861, 0.4552], ["Si", 0.5015, 0.8316, 0.3149], ["O", 0.2511, 0.1672, 0.6856], ["O", 0.9768, 0.4647, 0.7318], ["La", 0.8153, 0.7478, 0.6708], ["O", 0.2195, 0.9288, 0.6948], ["Si", 0.6298, 0.4507, 0.3748], ["O", 0.9581, 0.4606, 0.459], ["O", 0.5093, 0.8812, 0.3738], ["Si", 0.1923, 0.0345, 0.4832], ["O", 0.1103, 0.8076, 0.8645], ["Si", 0.9191, 0.5163, 0.6848], ["O", 0.7042, 0.3609, 0.3719], ["O", 0.6672, 0.3879, 0.5852], ["O", 0.0188, 0.6837, 0.6806], ["La", 0.4694, 0.1757, 0.618], ["O", 0.3761, 0.4335, 0.6813], ["O", 0.4924, 0.3701, 0.4109], ["O", 0.8345, 0.0261, 0.8551], ["La", 0.8942, 0.2019, 0.6465], ["O", 0.3413, 0.7642, 0.2998], ["O", 0.0144, 0.1217, 0.3643], ["O", 0.3936, 0.165, 0.2654], ["O", 0.508, 0.0644, 0.5389], ["O", 0.5395, 0.715, 0.3094], ["La", 0.2281, 0.4616, 0.8195], ["O", 0.2515, 0.7036, 0.6899], ["La", 0.6177, 0.1024, 0.744], ["O", 0.485, 0.1686, 0.811], ["Si", 0.8094, 0.9568, 0.5668], ["O", 0.7968, 0.1941, 0.2377], ["Si", 0.339, 0.2505, 0.4008], ["O", 0.7831, 0.8997, 0.6246], ["Si", 0.4359, 0.5473, 0.6351], ["O", 0.4154, 0.0367, 0.8973], ["O", 0.7258, 0.9886, 0.4317], ["O", 0.1514, 0.7626, 0.7711], ["O", 0.3445, 0.5153, 0.585], ["O", 0.8701, 0.0268, 0.2807], ["O", 0.4236, 0.3774, 0.2289], ["O", 0.0909, 0.6593, 0.2636], ["O", 0.1264, 0.0702, 0.2877], ["O", 0.639, 0.6412, 0.7435], ["O", 0.1118, 0.7163, 0.359], ["O", 0.1728, 0.0531, 0.7776], ["O", 0.6081, 0.0354, 0.8377], ["O", 0.8133, 0.8441, 0.5273], ["La", 0.095, 0.7263, 0.4468], ["Si", 0.1046, 0.2843, 0.3637], ["La", 0.9074, 0.4889, 0.548], ["O", 0.2647, 0.3303, 0.3757], ["Si", 0.1068, 0.6921, 0.8287], ["Si", 0.5817, 0.4623, 0.5758], ["Si", 0.6682, 0.1096, 0.5554], ["O", 0.2055, 0.6335, 0.8428], ["O", 0.9923, 0.3433, 0.8138], ["O", 0.7783, 0.239, 0.524], ["La", 0.6373, 0.2654, 0.2866], ["O", 0.9417, 0.1071, 0.5677], ["Si", 0.9169, 0.4199, 0.7905], ["O", 0.9177, 0.8686, 0.3423], ["Si", 0.1566, 0.0221, 0.7169], ["La", 0.976, 0.1146, 0.7853], ["O", 0.926, 0.435, 0.6354], ["Si", 0.2681, 0.0714, 0.3016], ["Si", 0.7654, 0.086, 0.2829], ["O", 0.4671, 0.6929, 0.6568], ["O", 0.1479, 0.6625, 0.5267], ["O", 0.4613, 0.8822, 0.47], ["O", 0.5611, 0.7305, 0.4444], ["Si", 0.5413, 0.1268, 0.8613], ["O", 0.1427, 0.4076, 0.5051], ["Si", 0.1634, 0.7701, 0.71], ["O", 0.3139, 0.1308, 0.3611], ["O", 0.1286, 0.286, 0.6446], ["O", 0.2202, 0.5906, 0.4346], ["Si", 0.5689, 0.8697, 0.4291], ["La", 0.8737, 0.6537, 0.2983], ["O", 0.6413, 0.5765, 0.5306], ["O", 0.5879, 0.8212, 0.8896], ["Si", 0.803, 0.6958, 0.5366], ["H", 0.8, 0.8107, 0.234], ["H", 0.4052, 0.2835, 0.2414], ["H", 0.3621, 0.3623, 0.2008], ["H", 0.3023, 0.5945, 0.2113], ["H", 0.7337, 0.3167, 0.8716], ["H", 0.5619, 0.8455, 0.9212], ["H", 0.1078, 0.2173, 0.8887], ["H", 0.5289, 0.6469, 0.8621]]}, "definitions": "The barrier for holes is the channel's valence edge less the insulator's, and that for electrons is the insulator's conduction edge less the channel's. By our own rule, the glass's valence edge passes over one filled level for every 20 anions, which in oxides usually puts it 0.2 to 0.7 eV under the highest, and with nitrogen can put it further. Its conduction edge passes over up to as many empty levels that are spread over fewer than ten atoms.", "run_times": ["r²SCAN and HSE06 on the channel in our DFT code, 2 runs (3 to 12 atoms): 24 to 45 s each on 16 vCPUs (AMD EPYC, Intel Xeon).", "melt, quench and vibrations of the glass with PET-MAD, 6 runs (112 atoms): 1,949 to 2,708 s each on 4 vCPUs (AMD EPYC).", "r²SCAN relaxation of the glass in our DFT code, 6 runs (112 atoms): 209 to 543 s each on 16 vCPUs (AMD EPYC).", "levels of the glass in our DFT code, once with HSE06 and twice with dielectric-dependent PBE0, 6 runs (112 atoms): 307 to 638 s each on 16 vCPUs (AMD EPYC).", "melt and quench of the film with PET-MAD, 16 runs (138 atoms): 1,611 to 3,012 s each on 4 vCPUs (AMD EPYC).", "relaxation of the sheet on the film with PET-MAD and D3, 16 runs (174 atoms): 402 to 832 s each on 4 vCPUs (AMD EPYC).", "r²SCAN+rVV10 relaxation of the stack in our DFT code, 16 runs (174 atoms): 75 to 143 s each on 16 vCPUs (AMD EPYC, Intel Xeon)."]}